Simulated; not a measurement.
{"formula": "Ca4ReN5", "space_group": "I4", "property": "electric field gradients and quadrupole couplings", "method": {"name": "r²SCAN", "program": "dft", "known_error": "In our tests on 74 crystals, 83 quadrupole couplings of various elements lay typically 10% from the measured ones, and within 25% four times in five, though small ones can be far off."}, "notes": ["The gradients are for atoms at rest. Vzz is the tensor's principal value of largest size. A coupling is the size of eQVzz/h, for the isotope's tabulated quadrupole moment Q (Stone, IAEA, INDC(NDS)-0833, 2021). A site's number counts its element's sites in the structure's order. The gradients are calculated with harder PAW data than usual, which can change the gradients at elements other than Re by about a tenth.", "Spin–orbit coupling is left out, which can move the gradients at and beside Re. In our tests it moved some heavy elements' by next to nothing, and Bi's in Bi₂Se₃ by over half.", "The remaining notes are on the crystal's structure and ground state.", "The gap in r²SCAN is typically 20 to 30% too narrow, by our tests."], "values": {"sites": {"Ca": {"Vzz_1e21_V_per_m2": -2.81, "asymmetry": 0.2, "isotope": "43Ca", "quadrupole_coupling_size_MHz": 2.77, "highest_NQR_line_MHz": 0.591}, "Re": {"Vzz_1e21_V_per_m2": 51.8, "asymmetry": 0.0, "Vzz_axis": "along c (towards a neighbouring N)", "isotope": "187Re", "quadrupole_coupling_size_MHz": 2429, "highest_NQR_line_MHz": 729}, "N1": {"Vzz_1e21_V_per_m2": 0.8, "asymmetry": 0.0, "isotope": "14N", "quadrupole_coupling_size_MHz": 0.396, "highest_NQR_line_MHz": 0.297}, "N2": {"Vzz_1e21_V_per_m2": 2.94, "asymmetry": 0.7, "isotope": "14N", "quadrupole_coupling_size_MHz": 1.45, "highest_NQR_line_MHz": 1.34}}}, "structure": {"cell": {"a": 7.404, "c": 5.045}, "sites": [["Ca", "8c", 0.1052, 0.3012, 0], ["Re", "2a", 0, 0, 0.4392], ["N", "2a", 0, 0, 0.0853], ["N", "8c", 0.0821, 0.2534, 0.5083]], "relaxed_in": "r²SCAN", "starting_structure": "a calculated one from the Alexandria database"}, "ground_state": {"method": "r²SCAN", "program": "dft", "energy_above_hull_meV_per_atom": 0, "magnetic_order": "none"}, "notes_on_the_results": {"notes": ["By Löwdin's projections, Re's d orbitals hold 4.96 electrons, and dxy + dx²−y² − (dxz + dyz)/2 − dz² is −0.03, with z along the axis of Vzz. These counts move charge from anions to cations, so they compare only between sites with like neighbours, and to about 0.03 electron. A positive imbalance makes Vzz more positive, but uneven p orbitals, which aren't counted, often outweigh it."]}, "run_times": {"this_property": ["r²SCAN single point with electric field gradients (10 atoms, 320 k-points, 800 eV cutoff): 38 s on 4 vCPUs (Intel Xeon).", "r²SCAN single point (10 atoms, 320 k-points): 23 s on 4 vCPUs (Intel Xeon).", "Together these used 4.1 vCPU-minutes."]}}